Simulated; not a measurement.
{"formula": "Ba2AgSn3", "space_group": "Fmmm", "property": "Bader charges", "method": {"name": "r²SCAN, with Bader's analysis of the density", "program": "our DFT code", "known_error": "In our tests on over 100 crystals, our DFT code's and VASP's mean charges of an element differed by 0.01 e in the median, and by about 0.3 e at most, in perchlorates, where our DFT code's match a calculation with all the electrons."}, "notes": ["Sites are numbered by element in the order of the structure's list, and are given only where an element's atoms differ by 0.05 e or more.", "A Bader charge is not an oxidation state: in a salt it's usually smaller, and in an alloy it also counts how the atoms share the space.", "Our own script averages the atoms' charges, and gives any maximum of the density on a bond between two like atoms of a non-metal or metalloid to those atoms.", "Electrons between the atoms, as in an electride, count as an atom's unless the density has a maximum there.", "The values leave out spin–orbit coupling."], "values": {"mean_charges_e": {"Ba": 1.29, "Ag": -0.53, "Sn": -0.68}, "charges_of_unlike_sites_e": {"Sn1": -0.73, "Sn2": -0.66}, "mean_basin_volumes_Å3": {"Ba": 30.5, "Ag": 29.9, "Sn": 37.9}}, "structure": {"cell": {"a": 9.663, "b": 10.158, "c": 16.687}, "sites": [["Ba", "8f", 0.25, 0.25, 0.25], ["Ba", "8h", 0, 0.2444, 0], ["Ag", "8i", 0, 0, 0.3332], ["Sn", "8i", 0, 0, 0.1695], ["Sn", "16n", 0.2438, 0, 0.4152]], "relaxed_in": "r²SCAN", "starting_structure": "a calculated one from the Open Quantum Materials Database"}, "ground_state": {"method": "r²SCAN", "program": "our DFT code", "energy_above_hull_meV_per_atom": 0, "magnetic_order": "none"}, "run_times": {"this_property": ["Our DFT code, r²SCAN single point with Bader charges (12 atoms, 200 k-points): 51 s on 4 vCPUs (AMD EPYC)."]}}